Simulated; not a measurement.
{"formula": "TlCuPO4", "space_group": "C2/c", "property": "effective masses", "method": {"name": "r²SCAN without spin–orbit coupling or phonons, as the bare bands' conductivity masses, averaged over each edge's carriers at 300 K", "program": "The DFT code and BoltzTraP2 26.3.1", "known_error": "We have no test on magnets or on bands as narrow as its electrons' and holes', whose masses depend strongly on the functional, and whose real carriers often hop as small polarons."}, "notes": ["A carrier's mass is the harmonic mean over directions.", "The distance to the next band is the least at one k-point, among the states within 0.1 eV of the edge.", "The moments are held in their order, which a real crystal may have lost at 300 K. Another order, even of nearly the same energy, can halve or double a heavy mass.", "Values are capped at 50 mₑ. A heavier mass is only rough, and the interpolation's noise can make it far too light.", "Coordinates of k are in the reciprocal axes of the conventional cell.", "The remaining notes are on the crystal's structure and ground state.", "r²SCAN can choose the wrong magnetic order, or give one to a crystal that really has none."], "caution": "Some of these results are doubtful; see the notes after them.", "structure": {"cell": {"a": 6.737, "b": 6.938, "c": 17.953, "beta": 93.55}, "sites": [["Tl", "8f", 0.0076, 0.2056, 0.4378], ["Cu", "8f", 0.2484, 0.0755, 0.7494], ["P", "8f", 0.0299, 0.3259, 0.8538], ["O", "8f", 0.0937, 0.1409, 0.6602], ["O", "8f", 0.0944, 0.4888, 0.1616], ["O", "8f", 0.1252, 0.3314, 0.9322], ["O", "8f", 0.1965, 0.3252, 0.7948]], "relaxed_in": "r²SCAN", "starting_structure": "a calculated one from the Materials Project"}, "values": {"electron_mass_mₑ": 11, "electron_masses_by_direction_mₑ": {"along b": 4.4, "at 4° from the normal to the bc plane": 33, "at 4° from c": "over 50"}, "electron_density_of_states_mass_mₑ": 16, "effective_density_of_conduction_states_at_300_K_per_cm3": 1.6e+21, "conduction_bottom_at": "zone-boundary point k = (0.5, 0.5, 0)", "distance_to_the_next_conduction_band_of_its_spin_eV": 0.0, "hole_mass_mₑ": 3.9, "hole_masses_by_direction_mₑ": {"at 9° from [101]": 2.1, "along b": 4.9, "at 27° from a": 9.7}, "hole_density_of_states_mass_mₑ": 7.3, "effective_density_of_valence_states_at_300_K_per_cm3": 5e+20, "valence_top_at": "near k = (0.11, 0.27, −0.17)", "distance_to_the_next_valence_band_of_its_spin_eV": 0.0}, "ground_state": {"method": "r²SCAN", "program": "dft", "energy_above_hull_meV_per_atom": 0, "magnetic_order": "antiferromagnetic"}, "notes_on_the_results": {"notes": ["Electrons, whose edge lies at the zone-boundary point k = (0.5, 0.5, 0): 4.38 mₑ along b, 32.6 at 4° from the normal to the bc plane and 210 at 4° from c, with a harmonic mean of 11.4. Their density-of-states mass, with all bands and valleys, is 16.3 mₑ. At the edge's own wavevector, the next band of its spin lies 0.09 eV higher. Among the states within 0.1 eV of the edge, that vertical distance falls to zero.", "The gap of these bands, 1.66 eV, is well under HSE06's, 3.43, but HSE06 can overstate the gaps of such compounds, so either may be the nearer.", "The remaining notes are on the crystal's structure and ground state.", "Without a U, the gap in r²SCAN of a compound with moments on an open d shell can be several times too narrow."]}, "run_times": {"this_property": ["r²SCAN single point with band energies, 7 runs (28 atoms, 96 k-points, spin-polarised): from 37 s (bands at 2 k-points) to 4.4 min (bands at 320 k-points) on 16 vCPUs (AMD EPYC), summing to 18 min.", "BoltzTraP2, band interpolation and Boltzmann transport (28 atoms, 12 bands, 766 irreducible k-points): 26 s on 4 vCPUs (AMD EPYC).", "Together these used 4.8 vCPU-hours."]}}